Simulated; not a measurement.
{"formula": "Gd2TiO5", "space_group": "P2_1/c", "property": "electric field gradients and quadrupole couplings", "method": {"name": "r²SCAN", "program": "dft", "known_error": "In our tests on 74 crystals, none a known magnet or with a U, 83 quadrupole couplings lay typically 10% from the measured ones, but small ones can be far off, and in four salts with nearly degenerate d orbitals Fe's Mössbauer splittings were mostly 1.6 to 3 times too large."}, "notes": ["The gradients are for atoms at rest. Vzz is the tensor's principal value of largest size. A coupling is the size of eQVzz/h, for the isotope's tabulated quadrupole moment Q (Stone, IAEA, INDC(NDS)-0833, 2021). A site's number counts its element's sites in the structure's order.", "Spin–orbit coupling is left out, which can move the gradients at and beside Gd. In our tests it moved some heavy elements' by next to nothing, and Bi's in Bi₂Se₃ by over half.", "The gradient at Gd1 and Gd2 is less sure than the known error says: in our tests on three metals, Gd's was 0.4 to 1.6 times the measured one.", "The gradients are those of the magnetic state, whose order, uneven filling of the orbitals or slight distortion can give a site a gradient or an asymmetry that the structure's symmetry forbids. Where it makes a site's atoms differ, the largest is given. An NQR line leaves out the hyperfine field of that order, which would split it.", "The remaining notes are on the crystal's structure and ground state.", "In a wide-gap oxide of Ti, V, Nb, Ta, Mo or W, the gap in r²SCAN is typically 0 to 15% below the measured edge of absorption, by our tests.", "r²SCAN can choose the wrong magnetic order, or give one to a crystal that really has none."], "caution": "Some of these results are doubtful; see the notes after them.", "values": {"sites": {"Gd1": {"Vzz_1e21_V_per_m2": -21.8, "asymmetry": 0.38, "isotope": "155Gd", "quadrupole_coupling_size_MHz": 668, "highest_NQR_line_MHz": 342}, "Gd2": {"Vzz_1e21_V_per_m2": -9.69, "asymmetry": 0.81, "isotope": "155Gd", "quadrupole_coupling_size_MHz": 297, "highest_NQR_line_MHz": 164}, "Ti": {"Vzz_1e21_V_per_m2": 7.72, "asymmetry": 0.97, "Vzz_axis": "at 68° to its shortest bond (to O)", "isotope": "49Ti", "quadrupole_coupling_size_MHz": 46.1, "highest_NQR_line_MHz": 8.89}, "O1": {"Vzz_1e21_V_per_m2": 1.62, "asymmetry": 0.36, "isotope": "17O", "quadrupole_coupling_size_MHz": 1.0, "highest_NQR_line_MHz": 0.294}, "O2": {"Vzz_1e21_V_per_m2": 1.17, "asymmetry": 0.35, "isotope": "17O", "quadrupole_coupling_size_MHz": 0.724, "highest_NQR_line_MHz": 0.212}, "O3": {"Vzz_1e21_V_per_m2": -1.19, "asymmetry": 0.68, "isotope": "17O", "quadrupole_coupling_size_MHz": 0.734, "highest_NQR_line_MHz": 0.205}, "O4": {"Vzz_1e21_V_per_m2": -1.17, "asymmetry": 0.82, "isotope": "17O", "quadrupole_coupling_size_MHz": 0.726, "highest_NQR_line_MHz": 0.198}, "O5": {"Vzz_1e21_V_per_m2": -0.92, "asymmetry": 0.85, "isotope": "17O", "quadrupole_coupling_size_MHz": 0.573, "highest_NQR_line_MHz": 0.155}}}, "structure": {"cell": {"a": 9.495, "b": 7.067, "c": 6.915, "beta": 97.55}, "sites": [["Gd", "4e", 0.0316, 0.1194, 0.228], ["Gd", "4e", 0.349, 0.1442, -0.0283], ["Ti", "4e", 0.2992, 0.6027, -0.0266], ["O", "4e", 0.107, 0.6439, 0.9639], ["O", "4e", 0.1035, 0.1198, 0.9135], ["O", "4e", 0.2803, 0.0711, 0.2724], ["O", "4e", 0.3605, 0.0697, 0.6531], ["O", "4e", 0.4042, 0.6815, 0.4822]], "relaxed_in": "r²SCAN", "starting_structure": "a calculated one from the Materials Project"}, "ground_state": {"method": "r²SCAN", "program": "dft", "energy_above_hull_meV_per_atom": 48, "magnetic_order": "antiferromagnetic", "kind_of_order_is_decided_in_this_method": false}, "notes_on_the_results": {"notes": ["Where the asymmetry is near 1, Vzz's sign and axis say little.", "The remaining notes are on the crystal's structure and ground state.", "The crystal's relaxation moved far from the starting structure.", "The crystal lies 48 meV per atom above another structure of this formula, one from the Materials Project in space group Pnma.", "The magnetic order is undecided, since the lowest states are too close to rank with confidence."]}, "run_times": {"this_property": ["r²SCAN single point with electric field gradients (32 atoms, 90 k-points, spin-polarised): 77 s on 16 vCPUs (AMD EPYC)."]}}